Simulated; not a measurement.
{"formula": "Ca3Cd2Ga", "space_group": "P-3m1", "property": "Bader charges", "method": {"name": "r²SCAN, with Bader's analysis of the density", "program": "our DFT code", "known_error": "In our tests on over 100 crystals, our DFT code's and VASP's mean charges of an element differed by 0.01 e in the median, and by about 0.3 e at most, in perchlorates, where our DFT code's match a calculation with all the electrons."}, "notes": ["A Bader charge is not an oxidation state: in a salt it's usually smaller, and in an alloy it also counts how the atoms share the space.", "Our own script averages the atoms' charges, and gives any maximum of the density on a bond between two like atoms of a non-metal or metalloid to those atoms.", "Electrons between the atoms, as in an electride, count as an atom's unless the density has a maximum there."], "values": {"mean_charges_e": {"Ca": 1.31, "Cd": -1.19, "Ga": -1.55}, "mean_basin_volumes_Å3": {"Ca": 15.5, "Cd": 37.1, "Ga": 38.4}}, "structure": {"cell": {"a": 5.308, "c": 6.531}, "sites": [["Ca", "1a", 0, 0, 0], ["Ca", "2d", "1/3", "2/3", 0.3448], ["Cd", "2d", "1/3", "2/3", 0.8416], ["Ga", "1b", 0, 0, 0.5]], "relaxed_in": "r²SCAN", "starting_structure": "a calculated one from the Alexandria database"}, "ground_state": {"method": "r²SCAN", "program": "our DFT code", "energy_above_hull_meV_per_atom": 14, "magnetic_order": "none"}, "run_times": {"this_property": ["Our DFT code, r²SCAN single point with Bader charges (6 atoms, 800 k-points): 24 s on 4 vCPUs (Intel Xeon)."]}}